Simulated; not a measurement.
{"material": "amorphous Hf₀.₇Nd₀.₃O₁.₈₅ on 4H-SiC", "family": "amorphous insulators on GaN and silicon carbide", "design": {"channel": "4H-SiC", "host": "Hf", "guest": "Nd", "share": 0.3, "nitrogen": 0}, "what": "one cell of amorphous Hf₀.₇Nd₀.₃O₁.₈₅", "formula": "Hf24Nd10O63", "method": "Quenched from the melt with the learned potential PET-MAD, which also gave the vibrations, and relaxed with its cell in r²SCAN (our DFT code). The gap with vibrations is from one snapshot, so its difference from the gap at rest is noisy. A gap is at Γ. It passes over one filled level for every 20 anions, and up to as many empty ones that are spread over fewer than ten atoms. The optical permittivity is from r²SCAN in VASP.", "check_against_measurements": {"summary": "Barriers for holes were compared with 18 photoemission values from three groups, mostly of simple oxides on GaN. A change of insulator within one group's values was 0.63 eV off, against 1.03 eV for predicting no change, but among the metal oxides alone it was hardly better than predicting no change. Barriers for electrons failed the same check (1.6 eV off, no better than no change), and oxynitrides, the interface's own dipole and the other properties are unchecked.", "properties": {"barrier for holes": {"bar": "missed, with an error in a change of 0.63 eV, where 0.5 was allowed and predicting no change gives 1.03", "least_change_taken_as_resolved": "0.65 eV"}}, "failed": {"barrier for electrons": "an error in a change of 1.63 eV, against a bar of 0.50 and 1.60 for predicting no change"}}, "known_limit": "Against 12 measured cases on GaN and SiC, ten of this method's conduction edges were within about 0.8 eV, as often high as low. MgO's was about 3 eV too low, and that of an oxide of Al and Ti 1.5 eV too high. So a change in the barrier for electrons between insulators was no better than predicting none. Where our DFT code holds a lanthanide's 4f shell in the core, it uses pslibrary's PAW files with an added f projector. That projector was set by agreement with VASP, so a repeat in VASP isn't wholly independent.", "caveats": ["The learned potential treated Nd as La. DFT has Nd with its 4f shell in the core, so the edges leave out any 4f levels.", "By our own rule, a cell is partly crystallised if its cations' strongest Bragg peak is over half a perfect crystal's. Glassy ones have 0.15 to 0.4 of it, and some lie between.", "The hybrid's gaps of these glasses can miss those of real films by about 2 eV either way. Silica's is 9.9 eV against a measured 8.9 (Afanas'ev and Stesmans, 2000), and MgO's barriers on GaN are 2.3 eV for holes and 0.1 for electrons, against a measured 1.2 and 2.8 (Supardan and colleagues, 2019)."], "quench_ps": 14.1, "partly_crystallised": false, "density_g_cm3": 8.194, "optical_permittivity_zz": 4.079, "gap_ev": {"r2scan": 4.508, "hse06": 5.565, "dielectric_dependent_pbe0": 6.272, "dielectric_dependent_pbe0_with_vibrations": 5.926}, "cations": {"Hf": {"anions_around": 6.083, "median_bond_angstrom": 2.1}, "Nd": {"anions_around": 6.8, "median_bond_angstrom": 2.427}}, "largest_force_left_ev_angstrom": 0.05, "structure_from_learned_potential": {"lattice_angstrom": [[11.171, 0.0, 0.0], [0.0, 11.171, 0.0], [0.0, 0.0, 11.171]], "sites_fractional": [["Hf", 0.0996, 0.6233, 0.2661], ["O", 0.1559, 0.4579, 0.7454], ["O", 0.0484, 0.6875, 0.1108], ["O", 0.02, 0.2475, 0.3406], ["Hf", 0.9689, 0.9336, 0.3419], ["Hf", 0.69, 0.1938, 0.3286], ["Nd", 0.1997, 0.7827, 0.5679], ["Hf", 0.1926, 0.3088, 0.3333], ["O", 0.6197, 0.906, 0.6323], ["O", 0.1109, 0.4402, 0.2258], ["O", 0.8795, 0.8536, 0.4885], ["Hf", 0.9421, 0.6498, 0.489], ["O", 0.4625, 0.7349, 0.255], ["O", 0.2797, 0.6087, 0.1955], ["O", 0.6202, 0.5489, 0.3364], ["Nd", 0.4136, 0.5378, 0.7624], ["Hf", 0.9397, 0.2939, 0.5055], ["O", 0.6218, 0.8516, 0.1346], ["Hf", 0.6815, 0.4476, 0.4671], ["O", 0.435, 0.8067, 0.9382], ["O", 0.7785, 0.5934, 0.5423], ["O", 0.3799, 0.3446, 0.7242], ["O", 0.271, 0.3136, 0.9651], ["O", 0.8096, 0.0351, 0.3272], ["Nd", 0.9154, 0.3249, 0.1687], ["Hf", 0.0394, 0.8661, 0.0513], ["O", 0.7509, 0.1351, 0.5154], ["O", 0.8942, 0.5179, 0.823], ["Nd", 0.6206, 0.8789, 0.8477], ["Hf", 0.4011, 0.1908, 0.8232], ["Hf", 0.759, 0.5632, 0.7257], ["O", 0.9333, 0.7612, 0.9346], ["O", 0.4511, 0.0125, 0.7782], ["O", 0.5514, 0.1891, 0.688], ["Hf", 0.5183, 0.9038, 0.2885], ["Hf", 0.7487, 0.984, 0.145], ["O", 0.2036, 0.1883, 0.7716], ["Hf", 0.7198, 0.9501, 0.4911], ["O", 0.305, 0.5972, 0.5956], ["O", 0.664, 0.8285, 0.3714], ["Hf", 0.8659, 0.1235, 0.926], ["O", 0.9195, 0.6027, 0.3154], ["O", 0.0721, 0.7852, 0.3613], ["O", 0.9864, 0.4633, 0.5386], ["O", 0.0975, 0.4737, 0.9869], ["Nd", 0.422, 0.5895, 0.3985], ["Hf", 0.9575, 0.5867, 0.9729], ["O", 0.8347, 0.5139, 0.0764], ["O", 0.02, 0.7114, 0.6393], ["O", 0.3545, 0.8788, 0.436], ["O", 0.5458, 0.0225, 0.4401], ["O", 0.7751, 0.3593, 0.6148], ["Nd", 0.934, 0.8668, 0.7556], ["O", 0.7004, 0.2934, 0.1766], ["Hf", 0.4324, 0.6902, 0.0791], ["Hf", 0.4486, 0.9604, 0.5959], ["O", 0.5761, 0.3019, 0.4045], ["O", 0.7508, 0.734, 0.7646], ["O", 0.5979, 0.0713, 0.2164], ["O", 0.8857, 0.8657, 0.1823], ["O", 0.2973, 0.4195, 0.4326], ["O", 0.5809, 0.6007, 0.0728], ["O", 0.2829, 0.1534, 0.3284], ["O", 0.1494, 0.284, 0.526], ["O", 0.1323, 0.5996, 0.4475], ["Hf", 0.1275, 0.3264, 0.8631], ["O", 0.3226, 0.067, 0.9497], ["Hf", 0.3032, 0.9135, 0.8567], ["Hf", 0.2414, 0.984, 0.3283], ["O", 0.8097, 0.3335, 0.3779], ["Hf", 0.7266, 0.1971, 0.691], ["O", 0.1031, 0.0053, 0.4581], ["Hf", 0.2517, 0.4578, 0.0834], ["O", 0.3671, 0.9641, 0.2022], ["O", 0.1025, 0.9668, 0.2104], ["O", 0.8015, 0.0408, 0.7567], ["Nd", 0.7266, 0.6723, 0.2133], ["O", 0.726, 0.0024, 0.971], ["O", 0.7544, 0.2563, 0.8619], ["Nd", 0.6482, 0.3985, 0.9946], ["O", 0.3647, 0.8265, 0.6897], ["O", 0.8613, 0.1277, 0.1077], ["O", 0.3613, 0.5548, 0.9783], ["O", 0.5045, 0.2448, 0.9547], ["O", 0.1508, 0.9455, 0.7161], ["O", 0.3224, 0.3402, 0.1992], ["Hf", 0.1708, 0.4682, 0.5714], ["O", 0.1896, 0.8349, 0.9665], ["O", 0.9879, 0.9881, 0.9282], ["Hf", 0.1414, 0.1063, 0.6251], ["O", 0.9877, 0.2585, 0.9498], ["O", 0.3226, 0.09, 0.5794], ["Nd", 0.425, 0.2713, 0.5343], ["O", 0.6171, 0.5085, 0.8128], ["O", 0.9729, 0.1754, 0.6374], ["Nd", 0.4049, 0.1593, 0.1193], ["O", 0.5328, 0.4845, 0.5591]]}, "structure_after_r2scan": {"lattice_angstrom": [[11.053, -0.017, 0.122], [-0.017, 10.995, -0.34], [0.122, -0.34, 11.242]], "sites_fractional": [["Hf", 0.111, 0.6393, 0.2646], ["O", 0.1731, 0.4484, 0.7353], ["O", 0.0681, 0.6954, 0.1052], ["O", 0.0195, 0.2534, 0.3231], ["Hf", 0.9658, 0.9406, 0.3369], ["Hf", 0.7059, 0.2069, 0.2817], ["Nd", 0.1997, 0.7905, 0.5645], ["Hf", 0.1932, 0.3044, 0.321], ["O", 0.6243, 0.8927, 0.6234], ["O", 0.1135, 0.4498, 0.2198], ["O", 0.8849, 0.8505, 0.4761], ["Hf", 0.9319, 0.6459, 0.4943], ["O", 0.478, 0.7213, 0.2776], ["O", 0.2911, 0.6121, 0.1942], ["O", 0.6234, 0.5464, 0.3568], ["Nd", 0.4035, 0.5205, 0.7609], ["Hf", 0.9419, 0.2825, 0.5007], ["O", 0.605, 0.8291, 0.13], ["Hf", 0.6751, 0.4342, 0.4737], ["O", 0.4475, 0.7988, 0.9392], ["O", 0.771, 0.5881, 0.55], ["O", 0.4043, 0.3196, 0.7285], ["O", 0.2518, 0.3209, 0.94], ["O", 0.8102, 0.0445, 0.3275], ["Nd", 0.9252, 0.3471, 0.1582], ["Hf", 0.0445, 0.8731, 0.0462], ["O", 0.8213, 0.1259, 0.5384], ["O", 0.9014, 0.5049, 0.8268], ["Nd", 0.6289, 0.8747, 0.834], ["Hf", 0.3694, 0.1977, 0.8502], ["Hf", 0.7645, 0.5497, 0.7307], ["O", 0.9272, 0.7659, 0.9424], ["O", 0.4594, 0.0272, 0.7949], ["O", 0.5777, 0.1509, 0.6413], ["Hf", 0.5086, 0.8995, 0.3057], ["Hf", 0.7372, 0.9573, 0.153], ["O", 0.1909, 0.1754, 0.7833], ["Hf", 0.7261, 0.9624, 0.4905], ["O", 0.3045, 0.6045, 0.598], ["O", 0.6839, 0.8512, 0.3445], ["Hf", 0.8481, 0.1195, 0.943], ["O", 0.9272, 0.6281, 0.3154], ["O", 0.1214, 0.8155, 0.3506], ["O", 0.9804, 0.463, 0.5308], ["O", 0.0912, 0.4732, 0.9811], ["Nd", 0.4218, 0.5806, 0.411], ["Hf", 0.9571, 0.5948, 0.9766], ["O", 0.8379, 0.5286, 0.0844], ["O", 0.0202, 0.7049, 0.6388], ["O", 0.3563, 0.8861, 0.4369], ["O", 0.5511, 0.0201, 0.449], ["O", 0.767, 0.3628, 0.6232], ["Nd", 0.9398, 0.8641, 0.7661], ["O", 0.7017, 0.3296, 0.1641], ["Hf", 0.4459, 0.6915, 0.093], ["Hf", 0.4596, 0.9806, 0.6111], ["O", 0.5803, 0.2861, 0.3904], ["O", 0.7612, 0.7286, 0.7666], ["O", 0.5897, 0.0656, 0.2193], ["O", 0.8893, 0.8608, 0.1793], ["O", 0.2968, 0.4128, 0.4314], ["O", 0.5812, 0.5837, 0.0898], ["O", 0.2929, 0.1503, 0.3267], ["O", 0.1393, 0.2841, 0.5136], ["O", 0.1323, 0.6097, 0.4431], ["Hf", 0.0914, 0.3252, 0.8425], ["O", 0.3128, 0.0609, 0.9719], ["Hf", 0.3251, 0.9033, 0.8713], ["Hf", 0.2339, 0.9731, 0.3257], ["O", 0.8122, 0.3313, 0.3795], ["Hf", 0.7389, 0.1945, 0.6958], ["O", 0.0879, 0.0387, 0.4437], ["Hf", 0.2496, 0.4563, 0.0708], ["O", 0.3649, 0.9382, 0.2], ["O", 0.0995, 0.9767, 0.1998], ["O", 0.8012, 0.0337, 0.7681], ["Nd", 0.7203, 0.6622, 0.2265], ["O", 0.7252, 0.9797, 0.9806], ["O", 0.7436, 0.2524, 0.87], ["Nd", 0.6312, 0.3999, 0.9889], ["O", 0.3564, 0.8481, 0.6936], ["O", 0.8235, 0.1353, 0.1265], ["O", 0.3708, 0.5535, 0.9759], ["O", 0.4847, 0.2532, 0.9775], ["O", 0.1043, 0.9513, 0.6729], ["O", 0.3101, 0.3275, 0.1776], ["Hf", 0.1641, 0.4755, 0.5647], ["O", 0.1735, 0.831, 0.923], ["O", 0.9835, 0.9985, 0.9393], ["Hf", 0.1344, 0.1157, 0.6218], ["O", 0.9726, 0.2595, 0.9677], ["O", 0.3166, 0.0946, 0.5869], ["Nd", 0.4295, 0.2606, 0.527], ["O", 0.6126, 0.5132, 0.8127], ["O", 0.9899, 0.2353, 0.6821], ["Nd", 0.4095, 0.1427, 0.1339], ["O", 0.5176, 0.4656, 0.5618]]}, "run_times": ["r²SCAN and HSE06 on the channel's crystal in our DFT code (8 atoms): 8 s on 16 vCPUs (Intel Xeon).", "melt, quench and vibrations of the glass with PET-MAD, 6 runs (97 atoms): 1,496 to 2,676 s each on 4 vCPUs (AMD EPYC).", "r²SCAN relaxation of the glass in our DFT code, 6 runs (97 atoms): 206 to 702 s each on 16 vCPUs (AMD EPYC, Intel Xeon).", "levels of the glass in our DFT code, once with HSE06 and twice with dielectric-dependent PBE0, 6 runs (97 atoms): 371 to 950 s each on 16 vCPUs (AMD EPYC, Intel Xeon).", "melt and quench of the insulator on the channel with PET-MAD, 10 runs (274 atoms): 667 to 1,677 s each on 16 vCPUs (AMD EPYC, Intel Xeon).", "r²SCAN relaxation of the stack in our DFT code, 10 runs (370 atoms): 301 to 1,087 s each on 16 vCPUs (AMD EPYC, Intel Xeon)."]}